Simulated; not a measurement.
{"formula": "Sc2Mo3O12", "space_group": "Pbcn", "property": "point defect", "of": {"defect": "interstitial Sc"}, "method": {"name": "r²SCAN supercell at one k-point, searched from several starting structures in PBEsol, corrected for its size, and set against HSE06's band edges", "program": "VASP 6.6.1, with our DFT code for the band edges and the permittivity, our DFT code for the search for higher spins, and pydefect 0.10.1 for the correction", "known_error": "This sort of defect wasn't checked systematically, but donors' levels deeper than 0.1 eV were 0.4 eV from measured ones on average, and anion vacancies' 0.6 eV; formation energies were 0.5 eV off for Schottky and Frenkel pairs, nearly all in halides, and a like calculation of neutral oxygen vacancies was 0.8 eV off."}, "notes": ["Charges from +3 to −1 were calculated, in a supercell of 68 atoms whose images lie 9.6 Å apart. There, at one mean-value k-point, away from Γ, VASP relaxed 17 defect structures with PBEsol, and then, with r²SCAN, the best at each charge that the defect held. A relaxation stops, often at its first step in the second functional, once it is predicted to gain under 4 meV more in the first or 8 meV in the second, and that gain is counted. One that runs out of steps may have up to 50 meV left. The size correction (after Kumagai and Oba) uses a static permittivity of 8.4 to 9.1 by axis.", "Where Sc has a partly filled d or f shell, its levels are less sure, since r²SCAN misplaces such a shell.", "The remaining notes are on the crystal's structure and ground state.", "In a wide-gap oxide of Ti, V, Nb, Ta, Mo or W, the gap in r²SCAN is typically 0 to 15% below the measured edge of absorption, by our tests."], "caution": "Some of these results are doubtful; see the notes after them.", "values": {"host_band_gap_eV": 5.14, "stable_charges": [3, 2, 1, 0], "further_charges_may_be_stable": true, "transition_levels": [{"charges": "+3/+2", "above_valence_band_eV": 3.38, "below_conduction_band_eV": 1.76}, {"charges": "+2/+1", "above_valence_band_eV": 4.29, "below_conduction_band_eV": 0.86}, {"charges": "+1/0", "above_valence_band_eV": 4.66, "below_conduction_band_eV": 0.49}], "formation_energy_with_fermi_level_at_valence_band_top_eV": {"+3": -7.62, "+2": -4.25, "+1": 0.04, "0": null}, "formation_energy_with_fermi_level_in_mid_gap_eV": 0.09, "growth_for_these_energies": {"favours_the_defect": "most", "chemical_potentials_from_elements_at_0_K_eV": {"Sc": -6.11}, "in_equilibrium_with": ["solid MoO₂ from the Materials Project", "solid Sc₂O₃ from the Materials Project"]}, "opposite_growth": {"chemical_potentials_from_elements_at_0_K_eV": {"Sc": -8.61}, "in_equilibrium_with": ["O₂ gas at 1000 K and 1 bar", "solid MoO₃ from the Materials Project"], "adds_to_formation_energy_eV": 2.5}, "unpaired_electrons": {"+3": 0, "+2": 1, "+1": null, "0": null}, "capture_of_a_carrier": {"charge_before": 2, "captures": "hole", "zero_phonon_line_eV": 3.38, "relaxation_energy_eV": null, "mean_phonon_energy_meV": null, "huang_rhys_factor": null, "classical_barrier_to_nonradiative_capture_eV": null, "emission_peak_if_radiative_eV": null, "emission_width_at_300_K_eV": null}}, "structure": {"cell": {"a": 13.296, "b": 9.591, "c": 9.686}, "sites": [["Sc", "8d", 0.119, 0.2492, 0.0349], ["Mo", "4c", 0, 0.9753, 0.25], ["Mo", "8d", 0.1447, 0.3968, 0.3804], ["O", "8d", 0.0275, 0.3231, 0.4225], ["O", "8d", 0.0592, 0.13, 0.8749], ["O", "8d", 0.0909, 0.0824, 0.1706], ["O", "8d", 0.1402, 0.4216, 0.9074], ["O", "8d", 0.1709, 0.3638, 0.2049], ["O", "8d", 0.2386, 0.3226, 0.4859]], "relaxed_in": "r²SCAN", "starting_structure": "a calculated one from the Materials Project"}, "ground_state": {"method": "r²SCAN", "program": "our DFT code", "energy_above_hull_meV_per_atom": 0, "magnetic_order": "none"}, "notes_on_the_results": {"notes": ["Aligned by the mean electrostatic potential, HSE06's valence-band top lies 0.69 eV below r²SCAN's, and its conduction-band bottom 0.40 eV above r²SCAN's, whose gap is 4.06 eV with the supercell's settings. Unless it is said below, a deep level stays put while those edges move, so its depth changes by that edge's shift.", "At a charge of +3, it has 6 O at 2.05 to 2.31 Å, and one O atom has moved 0.9 Å towards it. At a charge of +2, with one unpaired electron and 78% of the atoms' spin on one Mo, it has 6 O at 2.04 to 2.28 Å, and one O atom has moved 0.8 Å towards it. At a charge of +1, with two unpaired electrons and 46% of the atoms' spin on one Mo, it has 6 O at 2.04 to 2.31 Å, and one O atom has moved 0.8 Å towards it. At a charge of 0, with three unpaired electrons and 81% of the atoms' spin on three Mo, it has 6 O at 2.11 to 2.21 Å, and one O atom has moved 0.9 Å towards it. At a charge of −1, with two unpaired electrons and 75% of the atoms' spin on two Mo, it has 6 O at 2.06 to 2.22 Å, and one O atom has moved 1.1 Å towards it.", "From its element at 0 K, whatever else that would form, it costs 6.11 eV less.", "Where a closed shell's last filled and first empty orbitals lay close in energy and were at least partly localised, our DFT code relaxed it in r²SCAN both without spin and as a triplet. For the charge of +1, where they lay 0.37 eV apart, the triplet was then relaxed in VASP too, and there it lies 0.07 eV lower than the closed shell, and so takes its place. So the spin at +1 is unsure in r²SCAN. No state with opposed spins and no net moment was sought.", "At a charge of +2 the defect can capture a hole from the valence-band top, which frees 3.38 eV. The energy that the atoms then give to phonons is too sensitive to the small forces that were left on the initial structure, so it isn't given, and nor is what follows from it. Any error in HSE06's gap passes into these energies. The hole is taken from its band's edge, though by this method it first traps itself in this crystal, by 0.63 eV, which would lower the zero-phonon line by as much.", "At a charge of −1, but for the move of the conduction-band bottom to HSE06's, electrons are bound hardly more deeply than in the perfect crystal, if at all, and may lie on the host. So that charge isn't counted. Whether a charge more negative than 0 is stable isn't known, since that turns on an energy that this method can't give.", "These numbers aren't settled, and are only for information. With the Fermi level at the valence-band top, the formation energy came out at 9.60 eV at a charge of −1.", "O₂ is taken as no richer than at 1000 K and 1 bar, and all else is at 0 K. With the Fermi level near enough to the valence-band top its energy is below zero, so it would form until it had pushed the Fermi level back.", "The size correction reaches 1.8 eV, so the energy at a charge of +3 is less sure. Each charge's spin was chosen at a k-point that splits degenerate levels, and in PBEsol unless another came close there or a triplet was run as above, so a higher one may be the true one. Only its likeliest places were calculated, so a lower one may have been missed. Only the nearest neighbours are listed, so longer bonds may be left out. In such a compound of Mo, HSE06's gap may be too wide as well as too narrow, and the levels' depths err with it. The edges' error also passes into the formation energies of charged states, and of those with a shallow or localised carrier.", "At some charges this defect may be lower with a carrier that traps itself beside it, since such a trap wasn't sought at every charge. So the values that this is likeliest to change aren't given, and the others are for the structures that were found."]}, "run_times": {"this_property": ["Our DFT code, r²SCAN single point (68 atoms, 8 k-points): 30 s on 4 vCPUs (Intel Xeon 6975P-C).", "Our DFT code, HSE06 single point with band energies (68 atoms, 4 k-points, bands at 4 k-points): 8.2 min on 32 vCPUs (AMD EPYC).", "Our DFT code, r²SCAN single point with band energies (68 atoms, 3×3×3 k-mesh, bands at 4 k-points): 43 s on 4 vCPUs (AMD EPYC 9R45).", "Our DFT code, r²SCAN DFPT Γ-point phonons, permittivity and Born charges with their ground state (68 atoms, 8 k-points, further k-points of its own for the field's response): 12 s on one H100 GPU.", "pydefect, finite-size charge corrections, 23 runs: 2 to 6 s each on 4 vCPUs (AMD EPYC), summing to 58 s.", "Our DFT code, r²SCAN relaxation of a supercell's atoms, to compare its spins, 2 runs (69 atoms, 1 k-point): 53 s (4 steps) and 15 min (spin-polarised, 6 steps) on 4 vCPUs.", "Its runs, timed or not, include those on the perfect crystal, and any on an element, but not those behind its hull of competing phases."]}}